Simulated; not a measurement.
{"formula": "Hf2ZrN", "space_group": "Pnna", "property": "relaxed structure and formation energy", "method": {"name": "r²SCAN", "program": "dft", "known_error": "On compounds other than oxides and halides in our tests, it missed measured formation enthalpies by 0.06 eV per atom and volumes by 1.6% on average. Its competing phases and elements may have used any of our builds. Put on one zero, their energies agreed within 0.13 meV per atom in nine of ten, but about one magnetic run in fifty ended in another state."}, "notes": ["A learned potential took the relaxation's first steps, and DFT finished it. No distortion of lower symmetry was looked for, except any that an order of spins or orbitals brings, so the crystal may be unstable against one.", "The values with spin–orbit coupling rest on a further run, with no atom moved. All the others leave it out.", "The hull is built from a list of measured and predicted phases of these elements, in the same method. Most of those were relaxed by a learned potential and then loosely by DFT, which in a few left the potential's cell as it was.", "In our tests the cohesive energies of 22 transition metals missed by 0.4 eV per atom on average, and a compound carries its elements' errors in proportion.", "The states at the Fermi level are averaged over about 0.1 eV.", "The formation energy is relative to hcp Hf, ω-Zr (lower in r²SCAN than its usual form) and N₂ molecules."], "structure": {"cell": {"a": 5.611, "b": 5.157, "c": 9.801}, "sites": [["Hf", "8e", 0.0766, 0.2465, 0.0786], ["Zr", "4d", 0.5959, 0.25, 0.25], ["N", "4c", 0.25, 0, 0.9209]], "relaxed_in": "r²SCAN", "before_relaxation": {"source": "a calculated one from the Alexandria database", "space_group": "Pnna", "cell": {"a": 5.618, "b": 5.178, "c": 9.821}, "sites": [["Hf", "8e", 0.0756, 0.2464, 0.0789], ["Zr", "4d", 0.5942, 0.25, 0.25], ["N", "4c", 0.25, 0, 0.9218]]}}, "values": {"formation_energy_eV_per_atom": -1.039, "energy_above_hull_meV_per_atom": 9, "cohesive_energy_eV_per_atom": 6.84, "band_gap_eV": 0.0, "states_at_fermi_level_per_eV_per_atom": 0.4, "unenhanced_sommerfeld_coefficient_mJ_per_K2_per_mol_of_atoms": 0.95, "density_g_per_cm3": 10.83, "volume_Å3_per_atom": 17.72, "magnetic_order": "none", "formation_energy_with_spin_orbit_eV_per_atom": -1.041, "band_gap_with_spin_orbit_eV": 0.0, "states_at_fermi_level_with_spin_orbit_per_eV_per_atom": 0.41, "dimensions_of_bonding": 3, "is_polar": false, "nearest_neighbours_Å": {"Hf–N": 2.22, "Zr–N": 2.28}, "neighbours": {"Hf": "2 N at 2.22 and 2.23 Å (92° apart), 7 Hf at 3.09 to 3.36 Å and 5 Zr at 3.18 to 3.36 Å", "Zr": "2 N at 2.28 Å (136° apart), 2 Zr at 3.10 Å and 10 Hf at 3.18 to 3.36 Å", "N": "4 Hf (2 at 2.22 and 2 at 2.23 Å) and 2 Zr at 2.28 Å [NHf₄Zr₂ octahedron, angles 86 to 92°]"}, "lowest_mixture_of_other_formulas": [{"formula": "Hf3N", "space_group": "P6_322", "share_of_atoms": 0.625, "formation_energy_eV_per_atom": -1.051, "structure_is_from": "Alexandria"}, {"formula": "Zr2N", "space_group": "P4_2/mnm", "share_of_atoms": 0.281, "formation_energy_eV_per_atom": -1.38, "structure_is_from": "the Materials Project"}, {"formula": "HfZr2", "space_group": "P6/mmm", "share_of_atoms": 0.094, "formation_energy_eV_per_atom": -0.03, "structure_is_from": "OQMD"}], "energy_above_that_mixture_meV_per_atom": 9}, "notes_on_the_results": {"notes": ["Another structure of this formula, one from Alexandria in space group Cmmm, lies 3 meV per atom below the crystal, which counts as a tie, and has nearly the same volume.", "No lower state came from starting with parallel spins."]}, "run_times": {"relaxation_and_ground_state": ["The learned potential PET-MAD, first guess at the structure, which DFT may not use (16 atoms): 12 s on 4 vCPUs (Intel Xeon).", "r²SCAN single point, 2 runs (16 atoms): 21 s (120 k-points, light settings) and 26 s (36 k-points, spin-polarised) on 4 vCPUs (AMD EPYC).", "r²SCAN single point, 3 runs (16 atoms): from 15 s to 20 s (both of those: 120 k-points, spin-polarised, light settings) on 16 vCPUs (AMD EPYC), summing to 52 s.", "r²SCAN relaxation (16 atoms, 144 k-points, 6 steps): 58 s on 16 vCPUs (Intel Xeon).", "r²SCAN single point with band energies (16 atoms, 150 k-points, bands at 165 k-points): 29 s on 16 vCPUs (AMD EPYC).", "r²SCAN single point with density of states (16 atoms, 64 k-points, 512-point k-mesh for the density of states): 18 s on 16 vCPUs (AMD EPYC).", "r²SCAN+SOC single point with density of states (16 atoms, 64 k-points, 512-point k-mesh for the density of states): 71 s on 16 vCPUs (AMD EPYC).", "Together these used 65 vCPU-minutes."]}}